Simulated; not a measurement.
{"formula": "LiC5H3O2N4·2H2O", "space_group": "P1", "property": "Seebeck coefficient against doping and temperature", "of": {"carriers": "electrons"}, "method": {"name": "Boltzmann equation at a constant relaxation time, on r²SCAN's bands with spin–orbit coupling and without rVV10", "program": "The DFT code and BoltzTraP2 26.3.1", "known_error": "In our only tests with gaps over 1 eV in r²SCAN, on three oxides and TiCoSb, whose gaps reach 2.2 eV, it fell short of all 14 measured coefficients, typically by a third."}, "notes": ["BoltzTraP2 interpolated the bands from 190 k-points that symmetry leaves distinct, and misses further points near the edges by about 1 meV.", "Each mass is that of one parabolic band with as many electrons and the same conductivity or Seebeck coefficient.", "While one sign of carrier conducts, the coefficient depends on how the relaxation time changes with energy, and not on its length. The second set of values has scattering in proportion to the density of states, which in doped crystals missed measurements by more, nearly always falling short, and sometimes had the wrong sign.", "The highest power factor is sought among the dopings of 10¹⁷ to 10²¹ per cm³ that give the coefficient the carriers' own sign, and leave the Fermi level within 0.5 eV of the gap.", "Doping only moves the Fermi level in the static crystal's bands, which is crude at 10²¹ per cm³. Phonon drag and polarons are left out, and whether the crystal can be so doped or so heated isn't calculated.", "The remaining notes are on the crystal's structure and ground state.", "The gap in r²SCAN+rVV10 is typically 20 to 30% too narrow, by our tests."], "caution": "Some of these results are doubtful; see the notes after them.", "values": {"net_doping_per_cm3": [1e+18, 1e+19, 1e+20, 1e+21], "seebeck_coefficient_microvolt_per_K": {"300 K": [-633, -434, -239, -71], "600 K": [-706, -507, -310, -122], "900 K": [-741, -543, -345, -149]}, "seebeck_coefficient_with_scattering_by_density_of_states_microvolt_per_K": {"300 K": [-588, -391, -201, -33], "600 K": [-668, -470, -273, -92], "900 K": [-712, -513, -316, -126]}, "seebeck_coefficient_by_axis_microvolt_per_K": {"best conducting": {"300 K": [-639, -441, -247, -84], "600 K": [-719, -521, -324, -137], "900 K": [-754, -556, -358, -161]}, "second": {"300 K": [-624, -426, -229, -35], "600 K": [-674, -476, -276, -70], "900 K": [-700, -501, -302, -96]}, "third": {"300 K": [-567, -369, -171, -3], "600 K": [-635, -436, -239, -53], "900 K": [-687, -488, -291, -111]}}, "conductivity_over_relaxation_time_1e18_per_ohm_m_s": {"300 K": [0.011, 0.11, 1.0, 8.0], "600 K": [0.0083, 0.082, 0.81, 6.7], "900 K": [0.0066, 0.066, 0.65, 5.6]}, "conductivity_over_relaxation_time_by_axis_1e18_per_ohm_m_s": {"best conducting": {"300 K": [0.021, 0.21, 2.1, 18], "600 K": [0.018, 0.18, 1.8, 16], "900 K": [0.015, 0.15, 1.5, 14]}, "second": {"300 K": [0.01, 0.099, 0.96, 6.1], "600 K": [0.0066, 0.066, 0.63, 4.2], "900 K": [0.0044, 0.044, 0.43, 3.0]}, "third": {"300 K": [0.00085, 0.0084, 0.071, 0.22], "600 K": [0.00038, 0.0037, 0.034, 0.17], "900 K": [0.00022, 0.0022, 0.021, 0.13]}}, "fermi_level_above_the_conduction_band_bottom_eV": {"300 K": [-0.13, -0.07, -0.01, 0.1], "600 K": [-0.32, -0.2, -0.08, 0.08], "900 K": [-0.52, -0.34, -0.16, 0.04]}, "conductivity_mass_in_electron_masses": {"300 K": [2.6, 2.6, 2.7, 3.5], "600 K": [3.4, 3.4, 3.5, 4.2], "900 K": [4.3, 4.3, 4.3, 5.0]}, "seebeck_mass_in_electron_masses": {"300 K": [2.9, 2.9, 2.9, 2.4], "600 K": [2.6, 2.6, 2.6, 2.3], "900 K": [2.3, 2.3, 2.2, 2.0]}, "highest_power_factor_over_relaxation_time_1e10_W_per_m_K2_s": {"300 K": 6.8, "600 K": 12, "900 K": 13}, "doping_at_that_power_factor_per_cm3": {"300 K": 2e+20, "600 K": 5e+20, "900 K": 6e+20}, "seebeck_coefficient_at_that_power_factor_microvolt_per_K": {"300 K": -168, "600 K": -179, "900 K": -188}, "gap_of_these_bands_eV": 3.52}, "structure": {"cell": {"a": 4.434, "b": 5.44, "c": 8.351, "alpha": 105.48, "beta": 103.2, "gamma": 94.7}, "sites": [["Li", "1a", -0.0038, 0.0018, 0.0005], ["C", "1a", 0.1162, 0.6483, 0.5011], ["C", "1a", 0.2314, 0.6192, 0.7643], ["C", "1a", 0.7942, 0.9838, 0.5326], ["C", "1a", 0.93, 0.7681, 0.264], ["C", "1a", 0.9769, 0.822, 0.6062], ["O", "1a", 0.3772, 0.2153, 0.166], ["O", "1a", 0.6456, 0.1468, 0.6044], ["O", "1a", 0.7402, 0.2554, 0.9455], ["O", "1a", 0.8858, 0.7556, 0.1067], ["N", "1a", 0.0528, 0.8007, 0.7713], ["N", "1a", 0.1019, 0.6138, 0.3342], ["N", "1a", 0.2767, 0.5209, 0.6047], ["N", "1a", 0.7877, 0.9469, 0.3617], ["H", "1a", 0.3025, 0.3752, 0.2219], ["H", "1a", 0.3364, 0.5517, 0.8715], ["H", "1a", 0.4111, 0.3791, 0.5733], ["H", "1a", 0.4986, 0.2528, 0.0886], ["H", "1a", 0.6471, 0.0503, 0.2973], ["H", "1a", 0.6917, 0.2129, 0.8187], ["H", "1a", 0.8249, 0.4414, 0.993]], "relaxed_in": "r²SCAN+rVV10", "starting_structure": "a measured one from the Crystallography Open Database"}, "ground_state": {"method": "r²SCAN+rVV10", "program": "dft", "energy_above_hull_meV_per_atom": 81, "magnetic_order": "none"}, "notes_on_the_results": {"notes": ["The bands have a gap of 3.52 eV, against a gap of 3.52 eV without spin–orbit coupling.", "Within 0.3 eV of their bottom, the conduction bands have minima at the zone-boundary point k = (0, 0.5, 0) (one valley). Here k is in the reciprocal axes of the conventional cell. Valleys with a barrier of under 15 meV between them count as one.", "The values without an axis are for grains of all orientations side by side. In so low a symmetry the axes are the conductivity's principal ones, which are found anew at each doping and temperature. It can conduct under 5% as well along the third as it does at best, so the coefficient there is of little use.", "The remaining notes are on the crystal's structure and ground state.", "Its volume ends 5% smaller than in the measured structure from which it began. The calculation leaves out thermal and zero-point expansion."]}, "run_times": {"this_property": ["r²SCAN single point (21 atoms, 60 k-points): 13 s on 4 vCPUs (AMD EPYC).", "r²SCAN single point (21 atoms, 216 k-points): 14 s on 16 vCPUs (AMD EPYC).", "r²SCAN single point with band energies, 2 runs (21 atoms, 60 k-points): 7 s (bands at 36 k-points) and 14 s (bands at 196 k-points) on 16 vCPUs (AMD EPYC).", "r²SCAN+SOC single point with band energies, 2 runs (21 atoms, 60 k-points): 35 s (bands at 121 k-points) and 77 s (bands at 109 k-points) on 16 vCPUs.", "BoltzTraP2, band interpolation and Boltzmann transport (21 atoms, 3 bands, 190 irreducible k-points): 3 s on 4 vCPUs (AMD EPYC).", "BoltzTraP2, band interpolation and search for valleys (21 atoms, 3 bands, 190 irreducible k-points): 2 s on 4 vCPUs (AMD EPYC).", "Together these used 40 vCPU-minutes."]}}